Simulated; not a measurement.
{"formula": "BiPS4", "space_group": "Ibca", "property": "the gap in a hybrid whose share of exact exchange follows the crystal's screening", "method": {"name": "a dielectric-dependent hybrid, starting from the crystal as relaxed in r²SCAN+rVV10", "program": "dft", "run_in": "DD-r²SCANH with spin–orbit coupling", "in_general": "DD-r²SCANH is r²SCAN with a share 1/ε∞ of exact exchange at every range. Elements beyond Ni bring spin–orbit coupling, except beside some lanthanides. Zero-point motion, narrowing wide gaps by up to 1 eV, is omitted. Allowing for both, over 39 solids (Riemelmoser et al., 2026, Nat. Commun. 17, 8323) its mean error was 0.1 eV for gaps under 4.5 eV and 0.4 above. HSE06 rivals it only below 2 eV. The DFT code gives the permittivity and the levels, and our own scripts find the band edges among them.", "caveats": ["This hybrid has no fitted number, but its authors chose r²SCAN as its base by agreement with measured band gaps, and this crystal may have been among those compared."]}, "structure": {"cell": {"a": 11.058, "b": 10.6, "c": 19.535}, "sites": [["Bi", "8e", 0, 0.25, 0.1059], ["Bi", "8e", 0, 0.25, 0.3624], ["P", "8c", 0.0366, 0, 0.25], ["P", "8d", 0.25, 0.2814, 0], ["S", "16f", 0.0707, 0.0046, 0.6646], ["S", "16f", 0.0958, 0.1108, 0.4964], ["S", "16f", 0.1409, 0.1584, 0.2578], ["S", "16f", 0.2404, 0.1738, 0.0864]], "relaxed_in": "r²SCAN+rVV10", "starting_structure": "a measured one from the Crystallography Open Database"}, "values": {"band_gap_by_DD-r²SCANH_in_eV": 2.08, "excess_of_the_least_direct_gap_over_the_band_gap_by_DD-r²SCANH_in_eV": 0, "electronic_permittivity_by_r²SCAN": 7.49}, "notes_on_the_results": {"notes": ["The DFT code calculated the crystal as relaxed in r²SCAN+rVV10, with no atom moved, in the dielectric-dependent hybrid DD-r²SCANH, which here is r²SCAN with 13.3% exact exchange at every range.", "That share is the inverse of the electronic permittivity, which by perturbation theory in r²SCAN is 7.49, the mean of the principal values 7.41, 7.46 and 7.60.", "Band gap in DD-r²SCANH, with spin–orbit coupling: 2.08 eV, direct, at the zone-boundary point k = (0, 0, 1). Without the coupling the band gap is 2.50 eV. Here k is in the reciprocal axes of the conventional cell."]}, "run_times": {"this_calculation": ["r²SCAN DFPT permittivity and Born charges with their ground state (48 atoms, 16 k-points, further k-points of its own for the field's response): 1.9 min on 16 vCPUs (AMD EPYC).", "r²SCAN-based global hybrid single point with band energies (48 atoms, 9 k-points, bands at 6 k-points): 5.2 min on 32 vCPUs (AMD EPYC).", "r²SCAN+SOC single point with band energies (48 atoms, 9 k-points, with a search for the band edges over many further k-points): 89 s on 16 vCPUs (AMD EPYC).", "r²SCAN-based global hybrid+SOC single point with band energies (48 atoms, 9 k-points, bands at 2 k-points): 1.9 h on 32 vCPUs (Intel Xeon).", "Together these used 63 vCPU-hours."]}}